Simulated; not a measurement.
{"material": "amorphous SiO₂/largely crystalline HfO₂ with an oxide layer of 75% Ga and 25% Te", "family": "dipole layers between amorphous silica and largely crystalline hafnia", "design": {"dopant": "Te", "codopant": "Ga", "share": 75}, "added_cations_1e14_per_cm2": {"Ga": 5.44, "Te": 1.81}, "method": "Learned potentials made this structure. NEP89 quenched the two films, and PET-MAD relaxed them, and then, with every mass set to 25 u, melted the middle of the stack at 5000 K, held it at 3200 K for 4.5 ps, cooled it to 1400 K in 9 ps and then to 100 K, and relaxed it. r²SCAN at 500 eV (PAW, Γ point, dipole correction) then relaxed it for up to 12 steps, towards 0.12 eV/Å. Atoms tagged 0 stayed where the potentials put them, and those tagged 2 moved as one body. The undoped stacks' and crystalline oxides' values were calculated beforehand in the DFT code, with the same PAW files. A threshold shift is the vacuum step of a blank, which is the same stack with a layer of HfO₂, less this stack's.", "check_against_measurements": "This method missed its check: for six elements, differences between mean shifts were 0.32 V off, where 0.25 was allowed and predicting no change gives 0.44. That supports a large change's direction, and not its size. The other quantities are unchecked. No measured shift was compared for Ga. No measured shift was compared for Te.", "limits": "There is no silicon channel, gate metal or fixed charge, and the layer was put at the interface by hand. The potentials have no explicit long-range electrostatics. PET-MAD's energies favour large dipoles more than r²SCAN's do, so it probably exaggerates differences between layers. The slab's free faces can set its gap. The melt's height is fixed by an assumed volume for each oxide, which the added thickness mostly repeats.", "note": "This is one small glass. Its step scatters from glass to glass by 0.6 to 1.2 V, depending on the layer, so only the mean of many is a prediction. A state's shares are as the DFT code divides it among the atoms, and another division would give other shares.", "zero_of_the_shifts": "The blank only adds HfO₂ to HfO₂, which should shift nothing, yet its vacuum step lies 0.26 ± 0.05 V from that of the stack with no layer, for an unknown cause. So the zero of these shifts is unsure by about that much, and those from the blank were mostly more negative than the measured ones. This layer's mean shift is negative from the blank and positive from the stack with no layer, so the calculation doesn't show which way it moves a threshold.", "threshold_shift_of_all_cells_V": {"mean": -0.071, "standard_error": 0.067, "cells": 128, "mean_from_the_stack_with_no_layer": 0.193}, "r2SCAN": {"vacuum_step_hafnia_less_silica_eV": -1.471, "slab_gap_eV": 3.802, "highest_filled_state_shares": {"O": 0.94, "Si": 0.02, "Hf": 0.01, "Te": 0.01, "Ga": 0.02}, "lowest_empty_state_shares": {"O": 0.44, "Si": 0.0, "Hf": 0.12, "Te": 0.4, "Ga": 0.04}, "threshold_shift_V": -0.118, "largest_force_left_eV_per_angstrom": 0.117, "dopants": {"Ga": {"effective_coordination_number": 4.05, "oxygen_bond_angstrom": 1.873, "share_of_its_oxygens_on_Si": 0.14, "share_of_its_oxygens_on_Hf": 0.86}, "Te": {"effective_coordination_number": 3.61, "oxygen_bond_angstrom": 1.965, "share_of_its_oxygens_on_Si": 0.38, "share_of_its_oxygens_on_Hf": 0.62}}, "Si_O_Si_bridges": 42, "oxygens_on_one_Si": 12, "O_O_bonds": 0}, "structure_from_the_learned_potentials": {"cell_angstrom": [10.5, 10.5, 29.0], "elements": "O Si O O Si O O O O O O O Si Si O O Si Si O O Si O O O O O O Si Si O Si Si O Si Si Si O Si O O O Si Si O O O O O Si Si O O Si Si O O O O O O Si O O O O Si O O O O Si O O O O Hf O O Hf O O O O O O O Hf O O O O O O Hf O O O O Hf O O O Hf Hf O O Hf Hf O O O O O O O O Hf O Hf O Hf Hf O Hf O Hf O Hf O Hf Hf O Hf O O Hf O Hf Hf O O Hf O Hf Te O O Ga O O Ga O Te Ga Ga O Ga O O O Ga O O O O", "tags": "111010100010011100000100100111111011000101011111000100100001010010110010122222112211112221212122112212111122211111121222122221212111212122211211111111111111111111111", "positions_angstrom": [[1.597, 2.926, 9.305], [2.614, 8.745, 11.776], [10.245, 2.016, 10.92], [10.174, 3.996, 5.264], [6.386, 2.033, 11.944], [6.128, 1.006, 5.742], [5.93, 1.788, 10.387], [4.032, 7.667, 8.365], [0.287, 7.834, 7.58], [8.171, 8.088, 7.929], [3.246, 8.632, 13.247], [9.475, 1.37, 5.655], [5.433, 10.312, 6.636], [3.194, 3.15, 9.174], [9.77, 8.283, 9.881], [9.587, 10.196, 11.5], [9.619, 8.668, 8.33], [2.504, 10.096, 6.898], [2.319, 4.42, 5.642], [2.261, 8.677, 6.096], [0.765, 8.012, 6.035], [6.358, 7.328, 9.776], [1.303, 0.606, 6.525], [10.314, 9.224, 5.424], [8.928, 7.852, 12.415], [5.412, 8.695, 6.318], [7.575, 3.194, 5.566], [1.482, 3.331, 15.936], [3.43, 0.029, 9.66], [3.756, 3.814, 10.533], [7.775, 7.746, 13.601], [8.956, 1.056, 10.936], [10.1, 4.375, 9.92], [4.936, 7.294, 7.061], [3.077, 3.956, 12.02], [0.613, 3.295, 10.543], [6.409, 2.52, 7.868], [6.594, 1.3, 8.929], [6.242, 6.45, 7.508], [3.697, 1.564, 9.132], [8.523, 5.543, 8.488], [9.962, 8.634, 11.452], [10.264, 0.127, 6.309], [8.125, 1.005, 9.514], [4.91, 2.998, 15.145], [1.039, 8.313, 11.782], [7.716, 9.117, 14.489], [8.196, 6.522, 14.57], [9.132, 2.937, 5.972], [0.816, 5.0, 5.896], [6.099, 10.469, 8.119], [3.739, 7.658, 11.019], [6.217, 2.586, 6.243], [9.75, 4.507, 8.362], [1.456, 3.912, 11.772], [9.269, 3.171, 7.576], [0.504, 5.069, 7.494], [4.152, 6.164, 6.184], [0.719, 6.55, 5.332], [4.785, 9.639, 9.92], [3.755, 4.588, 6.415], [3.408, 2.586, 12.853], [2.544, 9.824, 8.49], [3.454, 4.271, 7.979], [0.922, 8.398, 16.686], [7.463, 6.754, 8.501], [6.271, 3.547, 12.506], [0.634, 6.034, 18.358], [3.888, 0.28, 6.495], [4.923, 3.544, 5.916], [4.832, 8.003, 9.787], [9.679, 10.195, 7.772], [4.135, 2.551, 17.932], [2.748, 2.44, 21.716], [0.022, 2.431, 21.911], [4.152, 7.681, 22.206], [2.78, 0.682, 23.667], [8.032, 0.683, 23.668], [0.036, 4.125, 18.328], [9.283, 4.258, 20.064], [0.016, 5.928, 21.915], [8.026, 4.182, 23.682], [0.71, 2.067, 18.669], [6.328, 1.987, 18.732], [3.692, 8.818, 17.692], [1.434, 4.127, 19.878], [9.399, 4.178, 22.206], [2.776, 4.18, 23.677], [0.342, 0.676, 23.726], [3.283, 6.314, 17.745], [2.74, 5.925, 21.719], [6.268, 7.496, 12.987], [7.99, 5.926, 21.721], [2.371, 5.932, 19.606], [7.999, 2.442, 21.721], [0.023, 9.426, 21.907], [5.585, 1.057, 13.032], [1.488, 7.757, 19.806], [1.49, 2.43, 23.299], [8.029, 7.679, 23.672], [7.541, 4.103, 15.548], [5.588, 7.686, 23.736], [7.29, 9.818, 16.244], [10.436, 7.955, 18.408], [3.407, 6.876, 15.275], [2.624, 0.543, 18.0], [4.152, 4.182, 22.206], [6.741, 2.434, 23.303], [5.269, 9.43, 21.914], [8.804, 3.029, 17.944], [8.671, 0.621, 20.006], [5.506, 5.251, 17.533], [3.985, 7.669, 20.021], [3.932, 4.21, 19.961], [6.745, 4.27, 19.828], [0.338, 7.679, 23.731], [3.859, 5.029, 16.092], [5.592, 0.682, 23.729], [9.404, 7.677, 22.203], [5.585, 4.182, 23.735], [7.903, 5.877, 19.615], [4.158, 0.684, 22.202], [2.777, 7.679, 23.674], [6.736, 5.931, 23.306], [5.273, 2.435, 21.913], [7.965, 2.496, 19.636], [5.266, 5.934, 21.92], [2.751, 9.415, 19.532], [2.747, 9.429, 21.718], [5.169, 7.463, 18.166], [4.416, 6.947, 13.399], [8.597, 5.928, 17.725], [1.489, 9.426, 23.298], [6.474, 7.659, 16.636], [7.999, 9.429, 21.719], [2.689, 2.49, 19.405], [0.335, 4.178, 23.732], [9.409, 0.678, 22.201], [6.739, 9.431, 23.3], [6.103, 9.778, 18.422], [5.339, 5.534, 14.747], [1.485, 5.926, 23.303], [9.125, 7.689, 20.049], [7.732, 9.331, 19.562], [0.822, 0.584, 17.389], [1.693, 1.737, 15.802], [2.379, 4.214, 14.95], [2.584, 7.807, 16.583], [3.596, 5.336, 12.63], [8.709, 9.116, 17.813], [6.261, 4.03, 14.237], [8.343, 0.995, 16.018], [4.171, 1.481, 14.251], [5.345, 3.785, 18.731], [7.506, 6.063, 16.185], [6.628, 7.439, 19.559], [8.634, 2.755, 16.134], [2.647, 10.237, 11.069], [0.726, 9.841, 19.001], [2.042, 3.912, 17.388], [5.103, 0.886, 17.811], [10.378, 3.626, 16.12], [7.929, 1.581, 12.065], [3.738, 0.704, 20.106], [5.506, 0.358, 16.075]]}, "structure_after_r2SCAN": {"cell_angstrom": [10.5, 10.5, 29.0], "elements": "O Si O O Si O O O O O O O Si Si O O Si Si O O Si O O O O O O Si Si O Si Si O Si Si Si O Si O O O Si Si O O O O O Si Si O O Si Si O O O O O O Si O O O O Si O O O O Si O O O O Hf O O Hf O O O O O O O Hf O O O O O O Hf O O O O Hf O O O Hf Hf O O Hf Hf O O O O O O O O Hf O Hf O Hf Hf O Hf O Hf O Hf O Hf Hf O Hf O O Hf O Hf Hf O O Hf O Hf Te O O Ga O O Ga O Te Ga Ga O Ga O O O Ga O O O O", "tags": "111010100010011100000100100111111011000101011111000100100001010010110010122222112211112221212122112212111122211111121222122221212111212122211211111111111111111111111", "positions_angstrom": [[1.596, 2.905, 9.276], [2.617, 8.844, 11.765], [10.279, 1.988, 10.902], [10.174, 3.996, 5.264], [6.38, 2.035, 11.894], [6.128, 1.006, 5.742], [5.899, 1.711, 10.371], [4.032, 7.667, 8.365], [0.287, 7.834, 7.58], [8.171, 8.088, 7.929], [3.294, 8.746, 13.212], [9.475, 1.37, 5.655], [5.433, 10.312, 6.636], [3.19, 3.139, 9.138], [9.831, 8.298, 9.863], [9.535, 10.199, 11.489], [9.619, 8.668, 8.33], [2.504, 10.096, 6.898], [2.319, 4.42, 5.642], [2.261, 8.677, 6.096], [0.765, 8.012, 6.035], [6.36, 7.344, 9.764], [1.303, 0.606, 6.525], [10.314, 9.224, 5.424], [8.953, 7.812, 12.307], [5.412, 8.695, 6.318], [7.575, 3.194, 5.566], [1.382, 3.332, 15.618], [3.44, 0.055, 9.63], [3.767, 3.805, 10.475], [7.747, 7.77, 13.424], [8.958, 1.079, 10.917], [10.096, 4.353, 9.915], [4.936, 7.294, 7.061], [3.097, 3.932, 11.96], [0.625, 3.278, 10.52], [6.409, 2.52, 7.868], [6.594, 1.3, 8.929], [6.242, 6.45, 7.508], [3.712, 1.567, 9.068], [8.523, 5.543, 8.488], [9.984, 8.662, 11.424], [10.264, 0.127, 6.309], [8.131, 1.031, 9.496], [4.826, 3.108, 14.987], [1.057, 8.392, 11.794], [7.677, 9.182, 14.236], [8.136, 6.577, 14.423], [9.132, 2.937, 5.972], [0.816, 5.0, 5.896], [6.099, 10.469, 8.119], [3.729, 7.701, 11.022], [6.217, 2.586, 6.243], [9.75, 4.507, 8.362], [1.473, 3.895, 11.738], [9.269, 3.171, 7.576], [0.504, 5.069, 7.494], [4.152, 6.164, 6.184], [0.719, 6.55, 5.332], [4.779, 9.646, 9.908], [3.755, 4.588, 6.415], [3.472, 2.552, 12.73], [2.544, 9.824, 8.49], [3.454, 4.271, 7.979], [0.806, 8.436, 16.334], [7.463, 6.754, 8.501], [6.221, 3.584, 12.309], [0.548, 6.064, 17.947], [3.888, 0.28, 6.495], [4.923, 3.544, 5.916], [4.837, 8.018, 9.775], [9.679, 10.195, 7.772], [4.033, 2.609, 17.625], [2.629, 2.501, 21.359], [-0.097, 2.493, 21.554], [4.033, 7.742, 21.849], [2.661, 0.744, 23.31], [7.913, 0.745, 23.31], [-0.082, 4.18, 17.985], [9.17, 4.331, 19.715], [-0.103, 5.989, 21.558], [7.907, 4.244, 23.325], [0.54, 2.094, 18.36], [6.237, 2.044, 18.419], [3.532, 8.859, 17.351], [1.307, 4.183, 19.54], [9.28, 4.24, 21.849], [2.657, 4.241, 23.32], [0.222, 0.738, 23.369], [3.198, 6.323, 17.428], [2.62, 5.987, 21.362], [6.262, 7.539, 12.768], [7.87, 5.987, 21.364], [2.247, 5.981, 19.258], [7.88, 2.503, 21.364], [-0.096, 9.488, 21.55], [5.649, 1.097, 13.054], [1.343, 7.787, 19.427], [1.371, 2.492, 22.941], [7.91, 7.74, 23.314], [7.46, 4.143, 15.293], [5.468, 7.747, 23.379], [7.18, 9.882, 15.961], [10.287, 7.949, 18.007], [3.302, 6.841, 14.983], [2.446, 0.602, 17.679], [4.033, 4.244, 21.849], [6.622, 2.495, 22.946], [5.149, 9.492, 21.557], [8.685, 3.112, 17.599], [8.556, 0.67, 19.651], [5.478, 5.332, 17.251], [3.849, 7.74, 19.681], [3.816, 4.273, 19.61], [6.632, 4.305, 19.545], [0.218, 7.741, 23.374], [3.774, 5.016, 15.806], [5.473, 0.744, 23.372], [9.285, 7.738, 21.846], [5.466, 4.244, 23.378], [7.75, 5.93, 19.281], [4.039, 0.746, 21.845], [2.658, 7.74, 23.316], [6.617, 5.993, 22.949], [5.154, 2.496, 21.556], [7.882, 2.545, 19.288], [5.146, 5.995, 21.563], [2.582, 9.458, 19.178], [2.627, 9.491, 21.361], [5.033, 7.534, 17.853], [4.415, 6.998, 13.193], [8.474, 6.049, 17.421], [1.37, 9.488, 22.941], [6.298, 7.77, 16.315], [7.879, 9.491, 21.362], [2.553, 2.555, 19.047], [0.216, 4.239, 23.375], [9.29, 0.74, 21.844], [6.62, 9.492, 22.943], [5.981, 9.835, 18.12], [5.357, 5.628, 14.568], [1.366, 5.988, 22.945], [9.008, 7.741, 19.696], [7.625, 9.372, 19.23], [0.643, 0.628, 17.074], [1.558, 1.738, 15.485], [2.299, 4.228, 14.665], [2.461, 7.833, 16.224], [3.634, 5.328, 12.522], [8.568, 9.162, 17.461], [6.183, 4.085, 14.013], [8.225, 1.045, 15.737], [4.173, 1.474, 14.2], [5.26, 3.83, 18.421], [7.267, 6.088, 15.937], [6.499, 7.503, 19.236], [8.558, 2.796, 15.797], [2.655, 10.315, 11.042], [0.56, 9.858, 18.638], [1.94, 3.881, 17.089], [4.977, 0.931, 17.608], [10.288, 3.661, 15.788], [7.94, 1.65, 12.03], [3.661, 0.748, 19.722], [5.367, 0.476, 15.825]]}, "run_times": ["melt and quench of 2 cells with the learned potential PET-MAD, 64 runs (165 atoms): 2,039 to 6,008 s each on 4 vCPUs (AMD EPYC, Intel Xeon).", "r²SCAN relaxation, 128 runs (165 atoms): 120 to 684 s each on 16 vCPUs (AMD EPYC, Intel Xeon).", "HSE06 single point, 4 runs (165 atoms): 611 to 783 s each on 16 vCPUs (AMD EPYC)."]}